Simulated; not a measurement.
{"formula": "TaV2", "space_group": "Fd-3m", "property": "a calculation that gave no result", "of": {"calculation": "a core-hole calculation", "settings": {"element": "V", "functional": "hse06"}}, "method": {"name": "a core-hole calculation in HSE06, for the crystal as relaxed in r²SCAN", "program": "dft"}, "notes": ["The remaining notes are on the crystal's structure and ground state.", "A real form can lie above another if it is made at high pressure or temperature. DFT can also misrank two forms, as r²SCAN puts rutile above anatase, and hcp Co above bcc."], "structure": {"origin_choice": 2, "cell": {"a": 7.099}, "sites": [["Ta", "8a", 0.125, 0.125, 0.125], ["V", "16d", 0.5, 0.5, 0.5]], "relaxed_in": "r²SCAN", "starting_structure": "a measured one from the Crystallography Open Database"}, "ground_state": {"method": "r²SCAN", "program": "dft", "energy_above_hull_meV_per_atom": 15, "magnetic_order": "none"}, "notes_on_the_results": {"notes": ["The DFT code gave no binding energy, since with the hole the supercell's moments or occupations changed by more than it allows for a hole.", "The remaining notes are on the crystal's structure and ground state.", "The crystal lies 15 meV per atom above another structure of this formula, one built by analogy in space group P6_3/mmc."]}, "run_times": {"this_calculation": ["HSE06 single point (6 atoms, 6×6×6 k-mesh): 25 s on 16 vCPUs (AMD EPYC).", "HSE06 ΔSCF core-level binding energy from a ground state and a spin-polarised core-hole run, with its final state rejected (48 atoms, 3×3×3 k-mesh): 88 min on 32 vCPUs (Intel Xeon).", "Together these used 47 vCPU-hours."]}}